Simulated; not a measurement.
{"formula": "CaCuSeF", "space_group": "P4/nmm", "property": "Bader charges", "method": {"name": "r²SCAN, with Bader's analysis of the density", "program": "our DFT code", "known_error": "In our tests on over 100 crystals, our DFT code's and VASP's mean charges of an element differed by 0.01 e in the median, and by about 0.3 e at most, in perchlorates, where our DFT code's match a calculation with all the electrons."}, "notes": ["A Bader charge is not an oxidation state: in a salt it's usually smaller, and in an alloy it also counts how the atoms share the space.", "Our own script averages the atoms' charges, and gives any maximum of the density on a bond between two like atoms of a non-metal or metalloid to those atoms.", "The remaining notes are on the crystal's structure and ground state.", "r²SCAN puts Cu's and Ag's filled d levels too high, so such a compound's gap is typically 0.6 to 1.1 eV too narrow, and can close."], "structure": {"origin_choice": 2, "cell": {"a": 3.885, "c": 8.649}, "sites": [["Ca", "2c", 0.25, 0.25, 0.3487], ["Cu", "2a", 0.75, 0.25, 0], ["Se", "2c", 0.25, 0.25, 0.8177], ["F", "2b", 0.75, 0.25, 0.5]], "relaxed_in": "r²SCAN", "starting_structure": "a calculated one, made by putting other elements into a structure from the Materials Project or the Crystallography Open Database and relaxing it with the learned potential PET-OMat"}, "values": {"mean_charges_e": {"Ca": 1.61, "Cu": 0.34, "Se": -1.09, "F": -0.86}, "mean_basin_volumes_Å3": {"Ca": 12.3, "Cu": 13.2, "Se": 26.8, "F": 12.9}}, "ground_state": {"method": "r²SCAN", "program": "our DFT code", "energy_above_hull_meV_per_atom": 11, "magnetic_order": "none"}, "run_times": {"this_property": ["Our DFT code, r²SCAN single point with Bader charges (8 atoms, 294 k-points): 6 s on 4 vCPUs (AMD EPYC)."]}}